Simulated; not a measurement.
{"material": "amorphous Al₀.₇B₀.₃O₁.₂₉N₀.₁₄ on GaN", "family": "amorphous insulators on GaN and silicon carbide", "design": {"channel": "GaN", "host": "Al", "guest": "B", "share": 0.3, "nitrogen": 0.1}, "what": "one periodic stack of amorphous Al₀.₇B₀.₃O₁.₂₉N₀.₁₄ and GaN(0001), with two interfaces", "formula": "Al40Ga120B17H18N129O81", "method": "Quenched from the melt with the learned potential PET-MAD, and partly relaxed in r²SCAN with the channel's inner planes held. The barriers use this stack's line-up, HSE06 edges for the channel, and dielectric-dependent PBE0 edges for the vibrating glass. The channel is two mirrored halves, whose backs are capped with hydrogen and face each other across a gap.", "check_against_measurements": {"summary": "Barriers for holes were compared with 18 photoemission values from three groups, mostly of simple oxides on GaN. A change of insulator within one group's values was 0.63 eV off, against 1.03 eV for predicting no change, but among the metal oxides alone it was hardly better than predicting no change. Barriers for electrons failed the same check (1.6 eV off, no better than no change), and oxynitrides, the interface's own dipole and the other properties are unchecked.", "properties": {"barrier for holes": {"bar": "missed, with an error in a change of 0.63 eV, where 0.5 was allowed and predicting no change gives 1.03", "least_change_taken_as_resolved": "0.65 eV"}}, "failed": {"barrier for electrons": "an error in a change of 1.63 eV, against a bar of 0.50 and 1.60 for predicting no change"}}, "known_limit": "Against 12 measured cases on GaN and SiC, ten of this method's conduction edges were within about 0.8 eV, as often high as low. MgO's was about 3 eV too low, and that of an oxide of Al and Ti 1.5 eV too high. So a change in the barrier for electrons between insulators was no better than predicting none.", "caveats": ["By our own rule, a cell is partly crystallised if its cations' strongest Bragg peak is over half a perfect crystal's. Glassy ones have 0.15 to 0.4 of it, and some lie between.", "The hybrid's gaps of these glasses can miss those of real films by about 2 eV either way. Silica's is 9.9 eV against a measured 8.9 (Afanas'ev and Stesmans, 2000), and MgO's barriers on GaN are 2.3 eV for holes and 0.1 for electrons, against a measured 1.2 and 2.8 (Supardan and colleagues, 2019)."], "against_photoemission": "This very pair wasn't compared. In the check's Al₂O₃ on GaN, the insulator's conduction edge over the channel's valence edge is 0.13 eV above the median of 3 series of measurements (whose values span 0.8 eV), and the barrier for holes is within 0.1 eV of the median of 2 series of measurements (whose values span 0.8 eV). Nitrogen moves the valence edge, and this design may miss by another amount.", "quench_ps": 14.1, "partly_crystallised": false, "strongest_bragg_peak_of_the_cations": 0.122, "barriers_ev": {"electrons": 3.068, "holes": 1.096}, "r2scan_gap_at_one_k_point_ev": 1.431, "largest_force_left_ev_angstrom": 0.039, "structure_from_learned_potential": {"lattice_angstrom": [[9.567, 5.524, 0.0], [-9.567, 5.524, 0.0], [0.0, 0.0, 46.968]], "sites_fractional": [["Ga", 0.0017, 0.5006, 0.5968], ["Ga", 0.1727, 0.8392, 0.5983], ["Ga", 0.9978, 0.0003, 0.595], ["Ga", 0.1641, 0.3365, 0.5959], ["Ga", 0.3398, 0.6829, 0.6002], ["Ga", 0.3347, 0.1731, 0.5953], ["Ga", 0.5037, 0.5026, 0.5964], ["Ga", 0.67, 0.8341, 0.5952], ["Ga", 0.5072, 0.0105, 0.599], ["Ga", 0.6686, 0.3334, 0.5967], ["Ga", 0.8372, 0.6684, 0.5974], ["Ga", 0.8344, 0.1678, 0.5967], ["N", 0.1686, 0.6705, 0.5849], ["N", 0.3364, 0.005, 0.5841], ["N", 0.1636, 0.1681, 0.5827], ["N", 0.335, 0.5081, 0.5859], ["N", 0.5062, 0.8426, 0.584], ["N", 0.5036, 0.3365, 0.583], ["N", 0.6696, 0.6669, 0.5827], ["N", 0.835, 0.0007, 0.5822], ["N", 0.6695, 0.1699, 0.583], ["N", 0.8356, 0.501, 0.5834], ["N", 0.0049, 0.837, 0.584], ["N", 0.9991, 0.3355, 0.5826], ["Ga", 0.1672, 0.6671, 0.5427], ["Ga", 0.334, 0.0002, 0.5423], ["Ga", 0.166, 0.1667, 0.5414], ["Ga", 0.3338, 0.502, 0.5428], ["Ga", 0.5006, 0.8349, 0.5424], ["Ga", 0.5011, 0.3339, 0.5416], ["Ga", 0.6674, 0.6666, 0.5416], ["Ga", 0.8335, 0.0002, 0.5412], ["Ga", 0.6666, 0.1666, 0.5419], ["Ga", 0.8335, 0.4999, 0.5421], ["Ga", 0.0008, 0.8334, 0.5421], ["Ga", 0.9992, 0.3334, 0.5416], ["N", 0.0, 0.5, 0.5285], ["N", 0.1667, 0.8333, 0.5285], ["N", 0.0, 0.0, 0.5285], ["N", 0.1667, 0.3333, 0.5285], ["N", 0.3333, 0.6667, 0.5285], ["N", 0.3333, 0.1667, 0.5285], ["N", 0.5, 0.5, 0.5285], ["N", 0.6667, 0.8333, 0.5285], ["N", 0.5, 0.0, 0.5285], ["N", 0.6667, 0.3333, 0.5285], ["N", 0.8333, 0.6667, 0.5285], ["N", 0.8333, 0.1667, 0.5285], ["Ga", 0.0, 0.5, 0.4868], ["Ga", 0.1667, 0.8333, 0.4868], ["Ga", 0.0, 0.0, 0.4868], ["Ga", 0.1667, 0.3333, 0.4868], ["Ga", 0.3333, 0.6667, 0.4868], ["Ga", 0.3333, 0.1667, 0.4868], ["Ga", 0.5, 0.5, 0.4868], ["Ga", 0.6667, 0.8333, 0.4868], ["Ga", 0.5, 0.0, 0.4868], ["Ga", 0.6667, 0.3333, 0.4868], ["Ga", 0.8333, 0.6667, 0.4868], ["Ga", 0.8333, 0.1667, 0.4868], ["N", 0.1667, 0.6667, 0.4732], ["N", 0.3333, 1.0, 0.4732], ["N", 0.1667, 0.1667, 0.4732], ["N", 0.3333, 0.5, 0.4732], ["N", 0.5, 0.8333, 0.4732], ["N", 0.5, 0.3333, 0.4732], ["N", 0.6667, 0.6667, 0.4732], ["N", 0.8333, 1.0, 0.4732], ["N", 0.6667, 0.1667, 0.4732], ["N", 0.8333, 0.5, 0.4732], ["N", 0.0, 0.8333, 0.4732], ["N", 1.0, 0.3333, 0.4732], ["Ga", 0.1667, 0.6667, 0.4315], ["Ga", 0.3333, 1.0, 0.4315], ["Ga", 0.1667, 0.1667, 0.4315], ["Ga", 0.3333, 0.5, 0.4315], ["Ga", 0.5, 0.8333, 0.4315], ["Ga", 0.5, 0.3333, 0.4315], ["Ga", 0.6667, 0.6667, 0.4315], ["Ga", 0.8333, 1.0, 0.4315], ["Ga", 0.6667, 0.1667, 0.4315], ["Ga", 0.8333, 0.5, 0.4315], ["Ga", 0.0, 0.8333, 0.4315], ["Ga", 1.0, 0.3333, 0.4315], ["N", 0.0, 0.5, 0.4179], ["N", 0.1667, 0.8333, 0.4179], ["N", 0.0, 0.0, 0.4179], ["N", 0.1667, 0.3333, 0.4179], ["N", 0.3333, 0.6667, 0.4179], ["N", 0.3333, 0.1667, 0.4179], ["N", 0.5, 0.5, 0.4179], ["N", 0.6667, 0.8333, 0.4179], ["N", 0.5, 0.0, 0.4179], ["N", 0.6667, 0.3333, 0.4179], ["N", 0.8333, 0.6667, 0.4179], ["N", 0.8333, 0.1667, 0.4179], ["Ga", 0.0, 0.5, 0.3762], ["Ga", 0.1667, 0.8333, 0.3762], ["Ga", 0.0, 0.0, 0.3762], ["Ga", 0.1667, 0.3333, 0.3762], ["Ga", 0.3333, 0.6667, 0.3762], ["Ga", 0.3333, 0.1667, 0.3762], ["Ga", 0.5, 0.5, 0.3762], ["Ga", 0.6667, 0.8333, 0.3762], ["Ga", 0.5, 0.0, 0.3762], ["Ga", 0.6667, 0.3333, 0.3762], ["Ga", 0.8333, 0.6667, 0.3762], ["Ga", 0.8333, 0.1667, 0.3762], ["N", 0.1667, 0.6667, 0.3626], ["N", 0.3333, 1.0, 0.3626], ["N", 0.1667, 0.1667, 0.3626], ["N", 0.3333, 0.5, 0.3626], ["N", 0.5, 0.8333, 0.3626], ["N", 0.5, 0.3333, 0.3626], ["N", 0.6667, 0.6667, 0.3626], ["N", 0.8333, 1.0, 0.3626], ["N", 0.6667, 0.1667, 0.3626], ["N", 0.8333, 0.5, 0.3626], ["N", 0.0, 0.8333, 0.3626], ["N", 1.0, 0.3333, 0.3626], ["H", 0.3333, 1.0, 0.3408], ["H", 0.1667, 0.1667, 0.3408], ["H", 0.3333, 0.5, 0.3408], ["H", 0.5, 0.8333, 0.3408], ["H", 0.6667, 0.6667, 0.3408], ["H", 0.6667, 0.1667, 0.3408], ["H", 0.8333, 0.5, 0.3408], ["H", 0.0, 0.8333, 0.3408], ["H", 1.0, 0.3333, 0.3408], ["Ga", 0.995, 0.4936, 0.999], ["Ga", 0.1721, 0.8382, 0.9997], ["Ga", 0.0043, 0.9985, 0.9996], ["Ga", 0.1661, 0.3354, 0.0008], ["Ga", 0.3343, 0.669, 0.0028], ["Ga", 0.3339, 0.1687, 0.0021], ["Ga", 0.5004, 0.509, 0.0007], ["Ga", 0.6712, 0.8384, 0.9992], ["Ga", 0.5028, 0.0017, 0.0021], ["Ga", 0.657, 0.3293, 0.9994], ["Ga", 0.8381, 0.6653, 0.9969], ["Ga", 0.8347, 0.1661, 0.0017], ["N", 0.163, 0.6648, 0.0121], ["N", 0.3364, 0.0025, 0.0149], ["N", 0.1656, 0.1665, 0.0136], ["N", 0.3344, 0.5036, 0.015], ["N", 0.503, 0.8348, 0.0153], ["N", 0.4962, 0.3402, 0.0141], ["N", 0.6737, 0.6704, 0.0118], ["N", 0.8378, 0.9996, 0.0133], ["N", 0.6672, 0.1691, 0.0144], ["N", 0.8275, 0.4974, 0.0123], ["N", 0.0013, 0.8293, 0.013], ["N", 0.9997, 0.3331, 0.0149], ["Ga", 0.1655, 0.6661, 0.0549], ["Ga", 0.3337, 1.0, 0.0559], ["Ga", 0.1661, 0.1665, 0.0553], ["Ga", 0.3336, 0.5, 0.056], ["Ga", 0.501, 0.8338, 0.0561], ["Ga", 0.4999, 0.3346, 0.0556], ["Ga", 0.6685, 0.6675, 0.0545], ["Ga", 0.834, 0.9997, 0.0552], ["Ga", 0.6669, 0.1675, 0.0556], ["Ga", 0.8323, 0.5, 0.0544], ["Ga", 0.9997, 0.8321, 0.0548], ["Ga", 0.0001, 0.3337, 0.0557], ["N", 0.0, 0.5, 0.0689], ["N", 0.1667, 0.8333, 0.0689], ["N", 0.0, 0.0, 0.0689], ["N", 0.1667, 0.3333, 0.0689], ["N", 0.3333, 0.6667, 0.0689], ["N", 0.3333, 0.1667, 0.0689], ["N", 0.5, 0.5, 0.0689], ["N", 0.6667, 0.8333, 0.0689], ["N", 0.5, 0.0, 0.0689], ["N", 0.6667, 0.3333, 0.0689], ["N", 0.8333, 0.6667, 0.0689], ["N", 0.8333, 0.1667, 0.0689], ["Ga", 0.0, 0.5, 0.1106], ["Ga", 0.1667, 0.8333, 0.1106], ["Ga", 0.0, 0.0, 0.1106], ["Ga", 0.1667, 0.3333, 0.1106], ["Ga", 0.3333, 0.6667, 0.1106], ["Ga", 0.3333, 0.1667, 0.1106], ["Ga", 0.5, 0.5, 0.1106], ["Ga", 0.6667, 0.8333, 0.1106], ["Ga", 0.5, 0.0, 0.1106], ["Ga", 0.6667, 0.3333, 0.1106], ["Ga", 0.8333, 0.6667, 0.1106], ["Ga", 0.8333, 0.1667, 0.1106], ["N", 0.1667, 0.6667, 0.1242], ["N", 0.3333, 1.0, 0.1242], ["N", 0.1667, 0.1667, 0.1242], ["N", 0.3333, 0.5, 0.1242], ["N", 0.5, 0.8333, 0.1242], ["N", 0.5, 0.3333, 0.1242], ["N", 0.6667, 0.6667, 0.1242], ["N", 0.8333, 1.0, 0.1242], ["N", 0.6667, 0.1667, 0.1242], ["N", 0.8333, 0.5, 0.1242], ["N", 0.0, 0.8333, 0.1242], ["N", 1.0, 0.3333, 0.1242], ["Ga", 0.1667, 0.6667, 0.1659], ["Ga", 0.3333, 1.0, 0.1659], ["Ga", 0.1667, 0.1667, 0.1659], ["Ga", 0.3333, 0.5, 0.1659], ["Ga", 0.5, 0.8333, 0.1659], ["Ga", 0.5, 0.3333, 0.1659], ["Ga", 0.6667, 0.6667, 0.1659], ["Ga", 0.8333, 1.0, 0.1659], ["Ga", 0.6667, 0.1667, 0.1659], ["Ga", 0.8333, 0.5, 0.1659], ["Ga", 0.0, 0.8333, 0.1659], ["Ga", 1.0, 0.3333, 0.1659], ["N", 0.0, 0.5, 0.1795], ["N", 0.1667, 0.8333, 0.1795], ["N", 0.0, 0.0, 0.1795], ["N", 0.1667, 0.3333, 0.1795], ["N", 0.3333, 0.6667, 0.1795], ["N", 0.3333, 0.1667, 0.1795], ["N", 0.5, 0.5, 0.1795], ["N", 0.6667, 0.8333, 0.1795], ["N", 0.5, 0.0, 0.1795], ["N", 0.6667, 0.3333, 0.1795], ["N", 0.8333, 0.6667, 0.1795], ["N", 0.8333, 0.1667, 0.1795], ["Ga", 0.0, 0.5, 0.2212], ["Ga", 0.1667, 0.8333, 0.2212], ["Ga", 0.0, 0.0, 0.2212], ["Ga", 0.1667, 0.3333, 0.2212], ["Ga", 0.3333, 0.6667, 0.2212], ["Ga", 0.3333, 0.1667, 0.2212], ["Ga", 0.5, 0.5, 0.2212], ["Ga", 0.6667, 0.8333, 0.2212], ["Ga", 0.5, 0.0, 0.2212], ["Ga", 0.6667, 0.3333, 0.2212], ["Ga", 0.8333, 0.6667, 0.2212], ["Ga", 0.8333, 0.1667, 0.2212], ["N", 0.1667, 0.6667, 0.2348], ["N", 0.3333, 1.0, 0.2348], ["N", 0.1667, 0.1667, 0.2348], ["N", 0.3333, 0.5, 0.2348], ["N", 0.5, 0.8333, 0.2348], ["N", 0.5, 0.3333, 0.2348], ["N", 0.6667, 0.6667, 0.2348], ["N", 0.8333, 1.0, 0.2348], ["N", 0.6667, 0.1667, 0.2348], ["N", 0.8333, 0.5, 0.2348], ["N", 0.0, 0.8333, 0.2348], ["N", 1.0, 0.3333, 0.2348], ["H", 0.3333, 1.0, 0.2565], ["H", 0.1667, 0.1667, 0.2565], ["H", 0.3333, 0.5, 0.2565], ["H", 0.5, 0.8333, 0.2565], ["H", 0.6667, 0.6667, 0.2565], ["H", 0.6667, 0.1667, 0.2565], ["H", 0.8333, 0.5, 0.2565], ["H", 0.0, 0.8333, 0.2565], ["H", 1.0, 0.3333, 0.2565], ["B", 0.5944, 0.8155, 0.8517], ["Al", 0.6728, 0.0122, 0.9458], ["O", 0.1792, 0.3282, 0.7356], ["Al", 0.9187, 0.835, 0.9361], ["O", 0.747, 0.9724, 0.6852], ["O", 0.3841, 0.0639, 0.6821], ["N", 0.3363, 0.8187, 0.9079], ["O", 0.2726, 0.3115, 0.8793], ["B", 0.8617, 0.1108, 0.7857], ["O", 0.7616, 0.8118, 0.7305], ["B", 0.7257, 0.4387, 0.895], ["Al", 0.1866, 0.0168, 0.9409], ["Al", 0.0717, 0.3355, 0.7626], ["O", 0.2677, 0.5296, 0.9149], ["O", 0.9728, 0.0433, 0.7141], ["O", 0.991, 0.1326, 0.864], ["O", 0.8512, 0.4001, 0.8033], ["O", 0.6278, 0.3522, 0.8775], ["O", 0.393, 0.9282, 0.8328], ["N", 0.8511, 0.9805, 0.7749], ["Al", 0.0977, 0.4753, 0.8993], ["Al", 0.4039, 0.366, 0.6579], ["Al", 0.0844, 0.2274, 0.7065], ["Al", 0.9071, 0.6687, 0.8669], ["O", 0.5015, 0.4289, 0.7751], ["O", 0.8785, 0.5417, 0.8423], ["O", 0.1497, 0.0371, 0.8564], ["O", 0.0479, 0.5971, 0.9116], ["Al", 0.6704, 0.6712, 0.6539], ["Al", 0.8074, 0.9905, 0.6509], ["O", 0.835, 0.2103, 0.8475], ["B", 0.787, 0.4816, 0.7112], ["Al", 0.3502, 0.6691, 0.8906], ["O", 0.367, 0.7596, 0.6362], ["O", 0.9963, 0.9984, 0.6396], ["O", 0.1801, 0.8638, 0.6386], ["Al", 0.9959, 0.9831, 0.8832], ["Al", 0.5754, 0.3563, 0.7486], ["B", 0.1432, 0.5782, 0.7907], ["B", 0.8816, 0.3059, 0.9572], ["O", 0.515, 0.0751, 0.8703], ["O", 0.4829, 0.5729, 0.961], ["B", 0.0641, 0.8166, 0.7793], ["O", 0.977, 0.3148, 0.8881], ["O", 0.8641, 0.668, 0.9548], ["N", 0.8511, 0.6663, 0.6374], ["O", 0.1529, 0.8639, 0.8036], ["Al", 0.8363, 0.4963, 0.6484], ["B", 0.9303, 0.2186, 0.8665], ["Al", 0.7579, 0.8271, 0.8027], ["B", 0.6345, 0.5341, 0.7826], ["B", 0.4917, 0.0593, 0.8404], ["Al", 0.5939, 0.0744, 0.7614], ["O", 0.5117, 0.9908, 0.9622], ["O", 0.9847, 0.2229, 0.7917], ["O", 0.8721, 0.9146, 0.9106], ["O", 0.2848, 0.5068, 0.8301], ["Al", 0.3945, 0.6901, 0.6696], ["O", 0.2631, 0.6957, 0.7874], ["O", 0.9959, 0.6849, 0.7717], ["Al", 0.0709, 0.884, 0.8367], ["Al", 0.9031, 0.8589, 0.7056], ["O", 0.0969, 0.7689, 0.8635], ["O", 0.0448, 0.9191, 0.7645], ["O", 0.9882, 0.3029, 0.6872], ["O", 0.2, 0.5794, 0.8682], ["O", 0.6421, 0.0564, 0.9113], ["N", 0.9386, 0.4443, 0.9603], ["O", 0.7031, 0.8262, 0.634], ["O", 0.0286, 0.9696, 0.9615], ["O", 0.4418, 0.8614, 0.684], ["Al", 0.1763, 0.205, 0.8519], ["O", 0.9447, 0.9014, 0.8093], ["Al", 0.6073, 0.9918, 0.6976], ["O", 0.8091, 0.584, 0.8976], ["O", 0.6438, 0.9915, 0.7344], ["O", 0.7591, 0.3726, 0.9167], ["O", 0.6307, 0.2358, 0.7497], ["O", 0.9081, 0.8228, 0.859], ["Al", 0.8451, 0.2879, 0.7098], ["O", 0.509, 0.3199, 0.6772], ["O", 0.0423, 0.8628, 0.6881], ["O", 0.2195, 0.8683, 0.9609], ["Al", 0.6046, 0.2059, 0.8992], ["N", 0.0863, 0.5385, 0.8204], ["O", 0.7355, 0.1106, 0.7894], ["O", 0.6766, 0.1781, 0.69], ["O", 0.4003, 0.2747, 0.7331], ["O", 0.1773, 0.1193, 0.9117], ["O", 0.0582, 0.4906, 0.7682], ["B", 0.1902, 0.5433, 0.8391], ["O", 0.3142, 0.2221, 0.6319], ["Al", 0.8899, 0.5381, 0.9334], ["O", 0.5305, 0.6559, 0.678], ["O", 0.5884, 0.2979, 0.9628], ["B", 0.9648, 0.9507, 0.7812], ["Al", 0.8903, 0.4996, 0.7678], ["Al", 0.0117, 0.8261, 0.6528], ["Al", 0.504, 0.9358, 0.8897], ["Al", 0.7503, 0.2285, 0.8178], ["O", 0.4625, 0.1538, 0.9226], ["O", 0.4965, 0.0547, 0.637], ["O", 0.6669, 0.654, 0.796], ["O", 0.2362, 0.2779, 0.8193], ["O", 0.904, 0.2148, 0.7374], ["N", 0.5186, 0.7862, 0.8749], ["N", 0.6441, 0.8353, 0.9582], ["O", 0.3354, 0.1473, 0.9625], ["B", 0.9398, 0.4973, 0.824], ["Al", 0.3199, 0.4494, 0.9418], ["O", 0.6789, 0.4974, 0.7201], ["O", 0.1213, 0.3059, 0.6348], ["O", 0.8201, 0.1321, 0.6341], ["O", 0.5234, 0.5116, 0.636], ["O", 0.6855, 0.3392, 0.6363], ["B", 0.4695, 0.2077, 0.9488], ["Al", 0.1545, 0.7766, 0.8985], ["B", 0.5108, 0.7128, 0.9589], ["O", 0.7689, 0.7136, 0.6855], ["O", 0.6686, 0.8586, 0.8298], ["O", 0.728, 0.4962, 0.7729], ["O", 0.5755, 0.1663, 0.8236], ["O", 0.8266, 0.4693, 0.6846], ["Al", 0.1485, 0.1687, 0.6484], ["Al", 0.6239, 0.6523, 0.7125], ["Al", 0.3233, 0.8673, 0.7985], ["O", 0.2368, 0.5398, 0.6714], ["O", 0.0793, 0.8613, 0.9173], ["Al", 0.0813, 0.4146, 0.6582], ["O", 0.369, 0.3445, 0.9248], ["Al", 0.3544, 0.9205, 0.658], ["O", 0.429, 0.9734, 0.773], ["Al", 0.8124, 0.9985, 0.7343], ["Al", 0.3571, 0.8519, 0.9468], ["B", 0.2756, 0.2579, 0.905], ["O", 0.1786, 0.3668, 0.9635], ["Al", 0.3606, 0.4143, 0.7496], ["O", 0.3789, 0.7107, 0.9618], ["Al", 0.5679, 0.2034, 0.6633], ["B", 0.2616, 0.4024, 0.8097], ["N", 0.8237, 0.1682, 0.9607], ["O", 0.9849, 0.4788, 0.6371], ["Al", 0.3601, 0.1949, 0.6994], ["N", 0.2302, 0.2397, 0.6824], ["O", 0.4724, 0.5661, 0.7319], ["O", 0.8624, 0.4443, 0.7304], ["O", 0.2557, 0.4258, 0.7812]]}, "structure_after_r2scan": {"lattice_angstrom": [[9.567, 5.524, 0.0], [-9.567, 5.524, 0.0], [0.0, 0.0, 46.968]], "sites_fractional": [["Ga", 0.9998, 0.498, 0.5973], ["Ga", 0.1714, 0.836, 0.5983], ["Ga", 1.0, 0.9971, 0.5957], ["Ga", 0.1621, 0.3326, 0.596], ["Ga", 0.3395, 0.6796, 0.6004], ["Ga", 0.3341, 0.1727, 0.5953], ["Ga", 0.5025, 0.5001, 0.5967], ["Ga", 0.67, 0.8326, 0.5954], ["Ga", 0.5051, 0.0082, 0.5991], ["Ga", 0.6674, 0.3311, 0.5971], ["Ga", 0.8364, 0.666, 0.5976], ["Ga", 0.8333, 0.1646, 0.5969], ["N", 0.168, 0.6674, 0.585], ["N", 0.3354, 0.0036, 0.5843], ["N", 0.1637, 0.1667, 0.5824], ["N", 0.3336, 0.505, 0.586], ["N", 0.5058, 0.841, 0.5841], ["N", 0.5036, 0.3353, 0.5829], ["N", 0.6686, 0.6655, 0.583], ["N", 0.8362, 0.9988, 0.5827], ["N", 0.6683, 0.1676, 0.5832], ["N", 0.8342, 0.4983, 0.5835], ["N", 0.0043, 0.8331, 0.5835], ["N", 0.9973, 0.3331, 0.5828], ["Ga", 0.1669, 0.6667, 0.5429], ["Ga", 0.3338, 0.0001, 0.5425], ["Ga", 0.1658, 0.1665, 0.5414], ["Ga", 0.3335, 0.5016, 0.543], ["Ga", 0.5005, 0.8348, 0.5426], ["Ga", 0.5012, 0.3339, 0.5417], ["Ga", 0.6674, 0.6665, 0.5418], ["Ga", 0.8339, 0.0002, 0.5416], ["Ga", 0.6664, 0.1665, 0.5422], ["Ga", 0.8334, 0.4996, 0.5422], ["Ga", 0.0007, 0.833, 0.5421], ["Ga", 0.999, 0.3333, 0.5418], ["N", 0.0, 0.5, 0.5285], ["N", 0.1667, 0.8333, 0.5285], ["N", 0.0, 0.0, 0.5285], ["N", 0.1667, 0.3333, 0.5285], ["N", 0.3333, 0.6667, 0.5285], ["N", 0.3333, 0.1667, 0.5285], ["N", 0.5, 0.5, 0.5285], ["N", 0.6667, 0.8333, 0.5285], ["N", 0.5, 0.0, 0.5285], ["N", 0.6667, 0.3333, 0.5285], ["N", 0.8333, 0.6667, 0.5285], ["N", 0.8333, 0.1667, 0.5285], ["Ga", 0.0, 0.5, 0.4868], ["Ga", 0.1667, 0.8333, 0.4868], ["Ga", 0.0, 0.0, 0.4868], ["Ga", 0.1667, 0.3333, 0.4868], ["Ga", 0.3333, 0.6667, 0.4868], ["Ga", 0.3333, 0.1667, 0.4868], ["Ga", 0.5, 0.5, 0.4868], ["Ga", 0.6667, 0.8333, 0.4868], ["Ga", 0.5, 0.0, 0.4868], ["Ga", 0.6667, 0.3333, 0.4868], ["Ga", 0.8333, 0.6667, 0.4868], ["Ga", 0.8333, 0.1667, 0.4868], ["N", 0.1667, 0.6667, 0.4732], ["N", 0.3333, 1.0, 0.4732], ["N", 0.1667, 0.1667, 0.4732], ["N", 0.3333, 0.5, 0.4732], ["N", 0.5, 0.8333, 0.4732], ["N", 0.5, 0.3333, 0.4732], ["N", 0.6667, 0.6667, 0.4732], ["N", 0.8333, 1.0, 0.4732], ["N", 0.6667, 0.1667, 0.4732], ["N", 0.8333, 0.5, 0.4732], ["N", 0.0, 0.8333, 0.4732], ["N", 1.0, 0.3333, 0.4732], ["Ga", 0.1667, 0.6667, 0.4315], ["Ga", 0.3333, 1.0, 0.4315], ["Ga", 0.1667, 0.1667, 0.4315], ["Ga", 0.3333, 0.5, 0.4315], ["Ga", 0.5, 0.8333, 0.4315], ["Ga", 0.5, 0.3333, 0.4315], ["Ga", 0.6667, 0.6667, 0.4315], ["Ga", 0.8333, 1.0, 0.4315], ["Ga", 0.6667, 0.1667, 0.4315], ["Ga", 0.8333, 0.5, 0.4315], ["Ga", 0.0, 0.8333, 0.4315], ["Ga", 1.0, 0.3333, 0.4315], ["N", 0.0, 0.5, 0.4179], ["N", 0.1667, 0.8333, 0.4179], ["N", 0.0, 0.0, 0.4179], ["N", 0.1667, 0.3333, 0.4179], ["N", 0.3333, 0.6667, 0.4179], ["N", 0.3333, 0.1667, 0.4179], ["N", 0.5, 0.5, 0.4179], ["N", 0.6667, 0.8333, 0.4179], ["N", 0.5, 0.0, 0.4179], ["N", 0.6667, 0.3333, 0.4179], ["N", 0.8333, 0.6667, 0.4179], ["N", 0.8333, 0.1667, 0.4179], ["Ga", 0.0, 0.5, 0.3762], ["Ga", 0.1667, 0.8333, 0.3762], ["Ga", 0.0, 0.0, 0.3762], ["Ga", 0.1667, 0.3333, 0.3762], ["Ga", 0.3333, 0.6667, 0.3762], ["Ga", 0.3333, 0.1667, 0.3762], ["Ga", 0.5, 0.5, 0.3762], ["Ga", 0.6667, 0.8333, 0.3762], ["Ga", 0.5, 0.0, 0.3762], ["Ga", 0.6667, 0.3333, 0.3762], ["Ga", 0.8333, 0.6667, 0.3762], ["Ga", 0.8333, 0.1667, 0.3762], ["N", 0.1667, 0.6667, 0.3626], ["N", 0.3333, 1.0, 0.3626], ["N", 0.1667, 0.1667, 0.3626], ["N", 0.3333, 0.5, 0.3626], ["N", 0.5, 0.8333, 0.3626], ["N", 0.5, 0.3333, 0.3626], ["N", 0.6667, 0.6667, 0.3626], ["N", 0.8333, 1.0, 0.3626], ["N", 0.6667, 0.1667, 0.3626], ["N", 0.8333, 0.5, 0.3626], ["N", 0.0, 0.8333, 0.3626], ["N", 1.0, 0.3333, 0.3626], ["H", 0.3333, 1.0, 0.3408], ["H", 0.1667, 0.1667, 0.3408], ["H", 0.3333, 0.5, 0.3408], ["H", 0.5, 0.8333, 0.3408], ["H", 0.6667, 0.6667, 0.3408], ["H", 0.6667, 0.1667, 0.3408], ["H", 0.8333, 0.5, 0.3408], ["H", 0.0, 0.8333, 0.3408], ["H", 1.0, 0.3333, 0.3408], ["Ga", 0.9925, 0.4904, 0.9987], ["Ga", 0.1711, 0.8366, 0.0], ["Ga", 0.0026, 0.9961, 0.999], ["Ga", 0.1655, 0.3329, 0.0007], ["Ga", 0.3327, 0.6671, 0.0026], ["Ga", 0.3328, 0.1671, 0.0024], ["Ga", 0.4989, 0.5067, 0.0005], ["Ga", 0.6694, 0.8358, 0.9991], ["Ga", 0.5011, 0.9995, 0.0018], ["Ga", 0.6554, 0.3277, 0.9993], ["Ga", 0.837, 0.6629, 0.9966], ["Ga", 0.8332, 0.1641, 0.0012], ["N", 0.1614, 0.6624, 0.0121], ["N", 0.3357, 0.0009, 0.0152], ["N", 0.1637, 0.1634, 0.0138], ["N", 0.3333, 0.5022, 0.0149], ["N", 0.5013, 0.8328, 0.0153], ["N", 0.4951, 0.339, 0.0143], ["N", 0.6725, 0.6684, 0.0119], ["N", 0.8365, 0.9978, 0.013], ["N", 0.6659, 0.1674, 0.0143], ["N", 0.8265, 0.4955, 0.0124], ["N", 1.0, 0.8276, 0.013], ["N", 0.9987, 0.3309, 0.0146], ["Ga", 0.1652, 0.6658, 0.0548], ["Ga", 0.3338, 0.9999, 0.056], ["Ga", 0.1657, 0.1661, 0.0552], ["Ga", 0.3334, 0.4999, 0.0559], ["Ga", 0.5008, 0.8337, 0.056], ["Ga", 0.4997, 0.3346, 0.0555], ["Ga", 0.6684, 0.6671, 0.0544], ["Ga", 0.8339, 0.9995, 0.055], ["Ga", 0.6666, 0.1672, 0.0554], ["Ga", 0.8321, 0.4999, 0.0543], ["Ga", 0.9994, 0.832, 0.0547], ["Ga", 1.0, 0.3334, 0.0555], ["N", 0.0, 0.5, 0.0689], ["N", 0.1667, 0.8333, 0.0689], ["N", 0.0, 0.0, 0.0689], ["N", 0.1667, 0.3333, 0.0689], ["N", 0.3333, 0.6667, 0.0689], ["N", 0.3333, 0.1667, 0.0689], ["N", 0.5, 0.5, 0.0689], ["N", 0.6667, 0.8333, 0.0689], ["N", 0.5, 0.0, 0.0689], ["N", 0.6667, 0.3333, 0.0689], ["N", 0.8333, 0.6667, 0.0689], ["N", 0.8333, 0.1667, 0.0689], ["Ga", 0.0, 0.5, 0.1106], ["Ga", 0.1667, 0.8333, 0.1106], ["Ga", 0.0, 0.0, 0.1106], ["Ga", 0.1667, 0.3333, 0.1106], ["Ga", 0.3333, 0.6667, 0.1106], ["Ga", 0.3333, 0.1667, 0.1106], ["Ga", 0.5, 0.5, 0.1106], ["Ga", 0.6667, 0.8333, 0.1106], ["Ga", 0.5, 0.0, 0.1106], ["Ga", 0.6667, 0.3333, 0.1106], ["Ga", 0.8333, 0.6667, 0.1106], ["Ga", 0.8333, 0.1667, 0.1106], ["N", 0.1667, 0.6667, 0.1242], ["N", 0.3333, 1.0, 0.1242], ["N", 0.1667, 0.1667, 0.1242], ["N", 0.3333, 0.5, 0.1242], ["N", 0.5, 0.8333, 0.1242], ["N", 0.5, 0.3333, 0.1242], ["N", 0.6667, 0.6667, 0.1242], ["N", 0.8333, 1.0, 0.1242], ["N", 0.6667, 0.1667, 0.1242], ["N", 0.8333, 0.5, 0.1242], ["N", 0.0, 0.8333, 0.1242], ["N", 1.0, 0.3333, 0.1242], ["Ga", 0.1667, 0.6667, 0.1659], ["Ga", 0.3333, 1.0, 0.1659], ["Ga", 0.1667, 0.1667, 0.1659], ["Ga", 0.3333, 0.5, 0.1659], ["Ga", 0.5, 0.8333, 0.1659], ["Ga", 0.5, 0.3333, 0.1659], ["Ga", 0.6667, 0.6667, 0.1659], ["Ga", 0.8333, 1.0, 0.1659], ["Ga", 0.6667, 0.1667, 0.1659], ["Ga", 0.8333, 0.5, 0.1659], ["Ga", 0.0, 0.8333, 0.1659], ["Ga", 1.0, 0.3333, 0.1659], ["N", 0.0, 0.5, 0.1795], ["N", 0.1667, 0.8333, 0.1795], ["N", 0.0, 0.0, 0.1795], ["N", 0.1667, 0.3333, 0.1795], ["N", 0.3333, 0.6667, 0.1795], ["N", 0.3333, 0.1667, 0.1795], ["N", 0.5, 0.5, 0.1795], ["N", 0.6667, 0.8333, 0.1795], ["N", 0.5, 0.0, 0.1795], ["N", 0.6667, 0.3333, 0.1795], ["N", 0.8333, 0.6667, 0.1795], ["N", 0.8333, 0.1667, 0.1795], ["Ga", 0.0, 0.5, 0.2212], ["Ga", 0.1667, 0.8333, 0.2212], ["Ga", 0.0, 0.0, 0.2212], ["Ga", 0.1667, 0.3333, 0.2212], ["Ga", 0.3333, 0.6667, 0.2212], ["Ga", 0.3333, 0.1667, 0.2212], ["Ga", 0.5, 0.5, 0.2212], ["Ga", 0.6667, 0.8333, 0.2212], ["Ga", 0.5, 0.0, 0.2212], ["Ga", 0.6667, 0.3333, 0.2212], ["Ga", 0.8333, 0.6667, 0.2212], ["Ga", 0.8333, 0.1667, 0.2212], ["N", 0.1667, 0.6667, 0.2348], ["N", 0.3333, 1.0, 0.2348], ["N", 0.1667, 0.1667, 0.2348], ["N", 0.3333, 0.5, 0.2348], ["N", 0.5, 0.8333, 0.2348], ["N", 0.5, 0.3333, 0.2348], ["N", 0.6667, 0.6667, 0.2348], ["N", 0.8333, 1.0, 0.2348], ["N", 0.6667, 0.1667, 0.2348], ["N", 0.8333, 0.5, 0.2348], ["N", 0.0, 0.8333, 0.2348], ["N", 1.0, 0.3333, 0.2348], ["H", 0.3333, 1.0, 0.2565], ["H", 0.1667, 0.1667, 0.2565], ["H", 0.3333, 0.5, 0.2565], ["H", 0.5, 0.8333, 0.2565], ["H", 0.6667, 0.6667, 0.2565], ["H", 0.6667, 0.1667, 0.2565], ["H", 0.8333, 0.5, 0.2565], ["H", 0.0, 0.8333, 0.2565], ["H", 1.0, 0.3333, 0.2565], ["B", 0.5803, 0.8013, 0.8513], ["Al", 0.6679, 0.0067, 0.9456], ["O", 0.1629, 0.3134, 0.7356], ["Al", 0.9182, 0.8275, 0.9354], ["O", 0.7141, 0.9602, 0.6881], ["O", 0.3776, 0.0577, 0.682], ["N", 0.327, 0.8084, 0.9077], ["O", 0.2536, 0.2969, 0.8799], ["B", 0.842, 0.0945, 0.7859], ["O", 0.7479, 0.801, 0.7302], ["B", 0.7113, 0.4255, 0.8961], ["Al", 0.1864, 0.0094, 0.9413], ["Al", 0.0542, 0.3174, 0.7629], ["O", 0.2569, 0.5193, 0.9152], ["O", 0.9545, 0.0304, 0.7125], ["O", 0.9587, 0.1107, 0.864], ["O", 0.8358, 0.3857, 0.8041], ["O", 0.609, 0.3412, 0.8791], ["O", 0.3733, 0.9129, 0.8333], ["N", 0.8335, 0.9661, 0.7746], ["Al", 0.0877, 0.4641, 0.8987], ["Al", 0.3995, 0.3651, 0.6585], ["Al", 0.0732, 0.2141, 0.706], ["Al", 0.8906, 0.6435, 0.8671], ["O", 0.4853, 0.4155, 0.7757], ["O", 0.8704, 0.505, 0.8471], ["O", 0.1091, 0.0104, 0.857], ["O", 0.0371, 0.5857, 0.9107], ["Al", 0.6646, 0.6658, 0.6544], ["Al", 0.7545, 0.9813, 0.6534], ["O", 0.8062, 0.1947, 0.8491], ["B", 0.7729, 0.4678, 0.712], ["Al", 0.3403, 0.6575, 0.8907], ["O", 0.3685, 0.7533, 0.6366], ["O", 0.019, 0.991, 0.6366], ["O", 0.1786, 0.8532, 0.6387], ["Al", 0.9416, 0.9455, 0.8773], ["Al", 0.5595, 0.3431, 0.7496], ["B", 0.1279, 0.5582, 0.7909], ["B", 0.8771, 0.3003, 0.9567], ["O", 0.5022, 0.0631, 0.8702], ["O", 0.4793, 0.5687, 0.9611], ["B", 0.0459, 0.8013, 0.7785], ["O", 0.9664, 0.3042, 0.8873], ["O", 0.8599, 0.6611, 0.955], ["N", 0.8477, 0.6636, 0.6376], ["O", 0.1329, 0.8457, 0.8034], ["Al", 0.8304, 0.4927, 0.6494], ["B", 0.9059, 0.2037, 0.8669], ["Al", 0.7416, 0.8136, 0.8024], ["B", 0.6187, 0.5195, 0.7834], ["B", 0.4729, 0.0449, 0.8404], ["Al", 0.5738, 0.0596, 0.7639], ["O", 0.5082, 0.9854, 0.9622], ["O", 0.9643, 0.2073, 0.7918], ["O", 0.8563, 0.8897, 0.9091], ["O", 0.2732, 0.4885, 0.8305], ["Al", 0.3828, 0.6795, 0.6704], ["O", 0.2461, 0.678, 0.7879], ["O", 0.9782, 0.6699, 0.7708], ["Al", 0.0482, 0.8628, 0.8356], ["Al", 0.892, 0.8461, 0.7058], ["O", 0.0779, 0.756, 0.8634], ["O", 0.0277, 0.9051, 0.764], ["O", 0.9761, 0.2912, 0.6872], ["O", 0.1916, 0.569, 0.868], ["O", 0.6344, 0.0452, 0.9107], ["N", 0.9346, 0.4388, 0.9601], ["O", 0.6953, 0.8238, 0.635], ["O", 0.0235, 0.9637, 0.961], ["O", 0.4199, 0.8472, 0.6855], ["Al", 0.151, 0.1845, 0.854], ["O", 0.9285, 0.8875, 0.8089], ["Al", 0.577, 0.9828, 0.7011], ["O", 0.7955, 0.5709, 0.899], ["O", 0.6223, 0.9777, 0.7367], ["O", 0.752, 0.3584, 0.9162], ["O", 0.6092, 0.2194, 0.7518], ["O", 0.8725, 0.7848, 0.8559], ["Al", 0.834, 0.2757, 0.7102], ["O", 0.5003, 0.3135, 0.6776], ["O", 0.0325, 0.854, 0.6879], ["O", 0.2198, 0.8674, 0.9616], ["Al", 0.5942, 0.1938, 0.899], ["N", 0.0738, 0.5175, 0.8206], ["O", 0.7158, 0.0941, 0.7906], ["O", 0.6622, 0.1698, 0.6913], ["O", 0.3861, 0.2628, 0.7334], ["O", 0.192, 0.117, 0.9136], ["O", 0.0418, 0.4734, 0.7684], ["B", 0.1805, 0.5274, 0.8392], ["O", 0.3158, 0.2263, 0.6317], ["Al", 0.8811, 0.5284, 0.933], ["O", 0.5198, 0.6462, 0.6782], ["O", 0.587, 0.2964, 0.9629], ["B", 0.9476, 0.9371, 0.7807], ["Al", 0.8748, 0.4843, 0.7685], ["Al", 0.0119, 0.8267, 0.6522], ["Al", 0.4947, 0.9246, 0.8894], ["Al", 0.729, 0.2143, 0.8184], ["O", 0.4587, 0.1429, 0.9239], ["O", 0.4936, 0.0469, 0.6376], ["O", 0.6519, 0.6403, 0.7965], ["O", 0.2069, 0.2532, 0.8207], ["O", 0.8859, 0.1971, 0.7374], ["N", 0.5093, 0.7738, 0.8751], ["N", 0.6403, 0.8308, 0.9583], ["O", 0.3341, 0.1453, 0.9633], ["B", 0.9286, 0.4728, 0.8256], ["Al", 0.318, 0.443, 0.9411], ["O", 0.6648, 0.4833, 0.7209], ["O", 0.1098, 0.2941, 0.6344], ["O", 0.809, 0.1273, 0.6344], ["O", 0.5217, 0.5084, 0.6362], ["O", 0.679, 0.3349, 0.6368], ["B", 0.4668, 0.2027, 0.9494], ["Al", 0.144, 0.766, 0.898], ["B", 0.5076, 0.7083, 0.959], ["O", 0.7573, 0.6996, 0.6862], ["O", 0.6539, 0.849, 0.8292], ["O", 0.7117, 0.4803, 0.7739], ["O", 0.5533, 0.152, 0.8232], ["O", 0.8175, 0.4624, 0.6853], ["Al", 0.1472, 0.1627, 0.6478], ["Al", 0.6108, 0.6398, 0.713], ["Al", 0.3027, 0.8485, 0.7991], ["O", 0.2261, 0.5284, 0.6706], ["O", 0.0763, 0.8502, 0.9186], ["Al", 0.0696, 0.4018, 0.6582], ["O", 0.378, 0.3498, 0.9232], ["Al", 0.3469, 0.9126, 0.6582], ["O", 0.4067, 0.9546, 0.7735], ["Al", 0.7934, 0.9863, 0.7337], ["Al", 0.353, 0.847, 0.9465], ["B", 0.2767, 0.2521, 0.9054], ["O", 0.1796, 0.355, 0.9633], ["Al", 0.3447, 0.4004, 0.75], ["O", 0.3753, 0.7066, 0.9618], ["Al", 0.5593, 0.1982, 0.6638], ["B", 0.2423, 0.3798, 0.8105], ["N", 0.8198, 0.1626, 0.9603], ["O", 0.9765, 0.4708, 0.6374], ["Al", 0.3501, 0.1873, 0.6994], ["N", 0.223, 0.233, 0.6822], ["O", 0.4575, 0.5513, 0.7318], ["O", 0.8445, 0.4256, 0.7311], ["O", 0.2375, 0.4038, 0.782]]}, "definitions": "The barrier for holes is the channel's valence edge less the insulator's, and that for electrons is the insulator's conduction edge less the channel's. By our own rule, the glass's valence edge passes over one filled level for every 20 anions, which in oxides usually puts it 0.2 to 0.7 eV under the highest, and with nitrogen can put it further. Its conduction edge passes over up to as many empty levels that are spread over fewer than ten atoms.", "run_times": ["r²SCAN and HSE06 on the channel's crystal (4 atoms): 11 s on 16 vCPUs (Intel Xeon).", "melt, quench and vibrations of the glass with PET-MAD, 6 runs (129 atoms): 2,394 to 2,671 s each on 4 vCPUs (AMD EPYC).", "r²SCAN relaxation of the glass in the DFT code, 6 runs (129 atoms): 239 to 489 s each on 16 vCPUs (Intel Xeon).", "levels of the glass in the DFT code, once with HSE06 and twice with dielectric-dependent PBE0, 6 runs (129 atoms): 213 to 372 s each on 16 vCPUs (Intel Xeon).", "melt and quench of the insulator on the channel with PET-MAD, 10 runs (315 atoms): 773 to 2,703 s each on 16 vCPUs (AMD EPYC, Intel Xeon).", "r²SCAN relaxation of the stack in the DFT code, 10 runs (405 atoms): 386 to 675 s each on 16 vCPUs (AMD EPYC, Intel Xeon)."]}